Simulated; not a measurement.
{"formula": "InVO(PO4)", "space_group": "P-1", "property": "lattice thermal conductivity", "of": {"temperature_K": 600}, "method": {"name": "the phonons' Boltzmann equation with three-phonon, four-phonon and isotope scattering but none by spins, and wave-like tunnelling between branches, on forces from r²SCAN+U", "program": "The DFT code, phono3py 4.13 and FourPhonon 1.3, with our own scripts for the force constants", "known_error": "In our test of r²SCAN near 300 K on 44 crystals that are bonded in three dimensions, it lay typically 13% above single crystals' measured values and 50% above polycrystals', and one in ten was off by a factor of 2. None of those was a metal or a magnet, or held hydrogen."}, "notes": ["The crystal is taken as perfectly ordered, and any mixing of its elements on one kind of site, as in a solid solution, would usually lower the conductivity, and greatly if their masses differ widely.", "The conductivity is a mean over directions, for the perfect lattice as it is at 0 K, whether or not that survives to this temperature.", "The force constants were fitted to the forces in 70 randomly displaced supercells, with Born charges found by perturbation theory with PBEsol+U, on the crystal as relaxed in that, with a U of 2.4 eV on V.", "The forces are those of the antiferromagnetic state that was calculated, at 0 K. Heat that the spins carry is left out, and so is their scattering of phonons. That scattering would lower the lattice's part, above all where the spins are disordered. In our test at 300 K, MnF₂, MnO and MnTe, and NiO and Fe₂O₃ with a U, came out at 0.7 to 1.4 times their measured conductivities, but Cr₂O₃ at 3.4 times.", "The strongest bonds set the cubic forces' share, which says little of a loosely held atom.", "The carriers' medians are weighted by the heat that each mode carries, and that of the free path needn't be the product of the other two. These medians follow whichever modes still carry the heat, so more scattering can raise them.", "Branches are counted from the lowest at each wavevector.", "The phonons' mesh has 441 wavevectors, and a listed mode's share of the heat is that of all its equivalent wavevectors together. The modes nearest Γ also stand for the longer waves that the mesh misses, so their shares, and those of the lowest frequencies, depend on the mesh.", "Tunnelling between branches is in the conductivity, and is left out of the shares of the heat and of the medians.", "The heat capacity and the diffusivity too are the vibrations' alone.", "Wavevectors q are in the reciprocal axes of the conventional cell.", "The remaining notes are on the crystal's structure and ground state.", "In our tests on oxides, the gap in r²SCAN with a U missed measured ones by 0.5 eV on average, and was about as often too wide as too narrow.", "r²SCAN+U can choose the wrong magnetic order, or give one to a crystal that really has none."], "structure": {"cell": {"a": 5.11, "b": 6.28, "c": 6.674, "alpha": 109.38, "beta": 108.75, "gamma": 95.45}, "sites": [["In", "2i", 0.0748, 0.2922, 0.0134], ["V", "2i", 0.3414, 0.8673, 0.7445], ["P", "2i", 0.3312, 0.3117, 0.5988], ["O", "2i", 0.0801, 0.2909, 0.3849], ["O", "2i", 0.2318, 0.1649, 0.7173], ["O", "2i", 0.2697, 0.9903, 0.0394], ["O", "2i", 0.4222, 0.7696, 0.4629], ["O", "2i", 0.4384, 0.5653, 0.7745]], "relaxed_in": "r²SCAN+U (U = 1 eV on V)", "starting_structure": "a guess, made by putting other elements into another crystal's structure, and relaxing or resizing it with learned potentials"}, "values": {"conductivity_W_per_m_K": 2.9, "conductivity_by_axis_W_per_m_K": {"a": 2.8, "b": 3.4, "c": 2.5}, "principal_conductivities_W_per_m_K": [2.4, 2.7, 3.5], "isotopically_pure_conductivity_W_per_m_K": 2.9, "conductivity_in_100_nm_grains_W_per_m_K": 2.3, "conductivity_by_axis_within_one_100_nm_grain_W_per_m_K": {"a": 2.3, "b": 2.8, "c": 2.0}, "frequency_below_which_heat_is_carried_in_100_nm_grains_cm-1": {"50%": 69, "90%": 348}, "percent_of_heat_by_the_lowest_three_branches_in_100_nm_grains": 63, "lattice_thermal_diffusivity_mm2_per_s": 0.91, "isochoric_heat_capacity_MJ_per_m3_K": 3.15, "heat_carriers": {"median_free_path_nm": 21, "median_speed_km_per_s": 3.1, "median_lifetime_ps": 5.9, "percent_of_heat_capacity_that_carries_half_the_heat": 0.44}, "frequency_below_which_heat_is_carried_cm-1": {"50%": 59, "90%": 273}, "percent_of_heat_by_frequency_cm-1": {"0 to 50": 35, "50 to 100": 38, "100 to 150": 7, "150 to 200": 6, "200 to 250": 3, "250 to 300": 2, "300 to 350": 1, "350 to 400": 1, "400 to 450": 1, "450 to 500": 1, "over 500": 4}, "percent_of_heat_by_branch": {"1": 26, "2": 26, "3": 19, "4": 4, "5": 2, "6": 1, "7 to 48": 22}, "modes_that_carry_the_most_heat": [{"branch": 2, "at": "q = (1/9, 0, 0)", "equivalent_wavevectors": 2, "frequency_cm-1": 30, "speed_km_per_s": 3.9, "lifetime_ps": 30, "percent_of_heat": 3.3}, {"branch": 3, "at": "q = (0, 1/7, 0)", "equivalent_wavevectors": 2, "frequency_cm-1": 58, "speed_km_per_s": 6.6, "lifetime_ps": 9.1, "percent_of_heat": 3.1}, {"branch": 1, "at": "q = (0, 1/7, −1/7)", "equivalent_wavevectors": 2, "frequency_cm-1": 27, "speed_km_per_s": 3.0, "lifetime_ps": 34, "percent_of_heat": 2.6}, {"branch": 3, "at": "q = (0, 0, 1/7)", "equivalent_wavevectors": 2, "frequency_cm-1": 49, "speed_km_per_s": 5.8, "lifetime_ps": 10, "percent_of_heat": 2.5}, {"branch": 3, "at": "q = (1/9, −1/7, 0)", "equivalent_wavevectors": 2, "frequency_cm-1": 66, "speed_km_per_s": 6.3, "lifetime_ps": 8.4, "percent_of_heat": 2.5}, {"branch": 3, "at": "q = (0, 1/7, −1/7)", "equivalent_wavevectors": 2, "frequency_cm-1": 58, "speed_km_per_s": 6.3, "lifetime_ps": 7.3, "percent_of_heat": 2.4}, {"branch": 1, "at": "q = (0, 0, 1/7)", "equivalent_wavevectors": 2, "frequency_cm-1": 25, "speed_km_per_s": 3.1, "lifetime_ps": 32, "percent_of_heat": 2.3}, {"branch": 1, "at": "q = (0, 1/7, 0)", "equivalent_wavevectors": 2, "frequency_cm-1": 29, "speed_km_per_s": 3.5, "lifetime_ps": 24, "percent_of_heat": 2.3}], "heat_capacity_weighted_anharmonic_linewidth_percent_of_frequency": 3.6, "cubic_forces_at_classical_thermal_displacements_percent_of_harmonic": 20, "four_phonon_percent_of_heat_carrying_phonons_scattering": 13, "tunnelling_percent_of_conductivity": 19}, "ground_state": {"method": "r²SCAN+U", "program": "dft", "energy_above_hull_meV_per_atom": 0, "magnetic_order": "antiferromagnetic"}, "notes_on_the_results": {"notes": ["The direction of the lowest principal value lies 15° from the normal to a and b.", "The conductivity would be 13% higher without four-phonon scattering, and unchanged in the relaxation-time approximation.", "Our own correction for the longest sound waves, which phono3py's mesh samples poorly, gives 15% of the conductivity.", "The grains' walls are taken to scatter every phonon. The conductivity in grains includes 0.54 W/(m K) of tunnelling, which was calculated again with the walls' scattering added to the modes' widths. The values by axis within one grain include tunnelling.", "Tunnelling isn't calculated again for the mean values without four-phonon scattering and with one isotope of each element, but is held at 0.54 W/(m K).", "By the fitted force constants, the lowest optical mode at Γ is 86 cm⁻¹, with 95% of its kinetic energy on In; and the lowest mode of the waves that double the cell, at q = (0, 1/2, 1/2), is 66 cm⁻¹, with 64% of its kinetic energy on In, 17% on O and 13% on V. A mode can be low because its atoms are heavy, so these shares needn't show which atom is held most loosely.", "A separate calculation of its harmonic spectrum, by frozen waves, found no imaginary mode at its own wavevectors."]}, "run_times": {"this_property": ["Drawing of randomly displaced supercells: 5 s on 4 vCPUs (AMD EPYC).", "r²SCAN+U single point, 74 runs (spin-polarised): from 71 s (96 atoms, 2×2×2 k-mesh) to 10 min (160 atoms, 6 k-points) on 16 vCPUs, summing to 3.8 h.", "PBEsol+U single point, 3 runs (32 atoms, spin-polarised): from 9 s (24 k-points) to 33 s (128 k-points) on 16 vCPUs (AMD EPYC), summing to 55 s.", "PBEsol+U search for the lowest filling of the orbitals (32 atoms, 12 k-points, spin-polarised, light settings): 2.5 min on 4 vCPUs (AMD EPYC).", "PBEsol+U relaxation (32 atoms, 24 k-points, spin-polarised, 6 steps): 18 s on 16 vCPUs (AMD EPYC).", "PBEsol+U single point with band energies, 3 runs (32 atoms, 128 k-points, spin-polarised): from 29 s (bands at 37 k-points) to 62 s (bands at 107 k-points) on 16 vCPUs (AMD EPYC), summing to 2.1 min.", "PBEsol+U DFPT permittivity and Born charges with their ground state (32 atoms, 40 k-points, further k-points of its own for the field's response, spin-polarised): 2.4 min on 16 vCPUs (AMD EPYC).", "phono3py and FourPhonon, phonon Boltzmann transport with three-phonon scattering and randomly sampled four-phonon processes, after a fit of force constants to given forces (16 atoms, 441 three-phonon q-points): 13 min on 16 vCPUs (AMD EPYC).", "Together these used 67 vCPU-hours."]}}